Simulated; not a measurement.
{"formula": "Ca3CuGa3", "space_group": "C2/m", "property": "optical response and colour of a metal", "method": {"name": "r²SCAN", "program": "dft", "known_error": "In our tests on 21 metals, its reflectance near 633 nm missed the measured one by 4 percentage points in the median, but by 19 to 28 in copper, TiN and AuAl₂, and in an earlier test by 38 in VN."}, "notes": ["The spectrum is that of independent particles, without local fields or spin–orbit coupling. The free electrons' damping isn't calculated, but taken as 0.1 eV. The transitions between bands are smeared by 0.1 eV, and their lifetimes, which would smooth peaks and dips, are left out.", "A reflectance is a flat surface's at normal incidence, and the colour is that of its mirror reflection in daylight. They and ε are means over polarisations. The film is free-standing and has that mean ε, and the sunlight is AM1.5G. The sphere is far smaller than the wavelength, and a value for a range is a mean over photon energy.", "The lowest plasmon is taken as the first energy at which ε₁ rises through zero with an ε₂ under 2, or under 5 if that zero is sharp. The strongest peak of energy loss can lie far higher. Over 8 eV ε₁ often grazes zero, so the plasmon can be many eV wide, and another zero could have counted. Its energy hasn't been tested against measurement."], "structure": {"cell": {"a": 10.844, "b": 4.42, "c": 14.583, "beta": 110.92}, "sites": [["Ca", "4i", 0.0292, 0, 0.385], ["Ca", "4i", 0.1057, 0, 0.923], ["Ca", "4i", 0.2503, 0, 0.2305], ["Cu", "4i", 0.2556, 0, 0.5998], ["Ga", "4i", 0.3482, 0, 0.4569], ["Ga", "4i", 0.3974, 0, 0.9211], ["Ga", "4i", 0.4484, 0, 0.7607]], "relaxed_in": "r²SCAN", "starting_structure": "a calculated one from the Alexandria database"}, "values": {"unscreened_plasma_energy_of_free_electrons_eV": 3.1, "least_unscreened_plasma_energy_over_polarisations_eV": 2.27, "polarisation_of_plasmon_and_onset": "in the direction in which the crystal conducts best", "lowest_plasmon_eV": 12.35, "interband_onset_eV": null, "reflectance_percent": {"450 nm": 52, "550 nm": 59, "633 nm": 61, "650 nm": 62}, "permittivity_at_633_nm": {"ε1": -7.3, "ε2": 16}, "interband_ε2": {"0.5 eV": 58, "0.75 eV": 36, "1 eV": 28, "1.25 eV": 21, "1.5 eV": 24, "2 eV": 15, "3 eV": 7.0, "5 eV": 5.4}, "plasmonic_quality_−ε1/ε2_at_633_nm": 0.46, "colour_CIELAB": {"L*": 81, "a*": 0, "b*": 6, "C*": 6}, "sunlight_absorbed_by_an_opaque_piece_percent": 40, "daylight_through_a_10_nm_film_percent": 32, "width_of_hyperbolic_range_eV": 0.0, "absorption_of_a_small_sphere_in_water_um2_per_um3": {"400 to 700 nm": 26, "700 to 1350 nm": 5.9}, "mean_interband_ε2_from_800_to_2500_nm": 30}, "ground_state": {"method": "r²SCAN", "program": "dft", "energy_above_hull_meV_per_atom": 20, "magnetic_order": "none"}, "notes_on_the_results": {"notes": ["The free electrons' plasma energy is 3.10 eV (4.1 along b, 2.7 at 45° from c and 2.3 at 24° from a). The plasmon is given for light polarised in the direction in which the crystal conducts best. That polarisation's ε₁ first rises through zero at 4.15 eV, but with an ε₂ of 4.7 that is too damped to count as a plasmon. With such a loss a zero counts only if its width is under a fifth of its energy, and this one's width is 2.92 eV. The lowest zero that is sharp, or has little loss, is the plasmon at 12.35 eV.", "For light polarised in the direction in which the crystal conducts best, the ε₂ of the transitions between bands is already over 1 at 0.3 eV, the lowest energy that is looked at, so no onset is given. A clear window, in which it stays under 1 just above the plasmon, is looked for only where the plasmon lies under 5 eV.", "At 633 nm, depending on the polarisation, the reflectance runs from 58 to 67%, a contrast of 8 points by the unrounded values.", "The absorption of a small sphere of it in water has no strong, clear peak between 0.5 and 5 eV, but rises to 77 μm² per μm³ by 5 eV. The sphere's plasmon needs ε₁ near −3.5 and a small ε₂.", "From 0.44 eV to 1.68 eV, ε₁ is negative for one polarisation and positive for another, and that is the widest of several such stretches. But to count as hyperbolic it has to be larger in size than ε₂ in both, and no such range is 0.05 eV wide. Within that stretch it comes nearest at 0.76 eV, where ε is −39 + 29i along b and 12 + 34i at 3° from a."]}, "run_times": {"this_property": ["r²SCAN single point with independent-particle optics (14 atoms, 225 k-points, 213 bands, k·p interpolation between the k-points): 88 s on 16 vCPUs (AMD EPYC)."]}}